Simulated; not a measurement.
{"formula": "BaZn2Si2O7", "space_group": "Cmcm", "property": "point defect", "of": {"defect": "Ba on Zn's site"}, "method": {"name": "DD-RSH-CAM supercell at one k-point, with the atoms held where r²SCAN left them after a search in PBEsol, and corrected for its size", "program": "VASP 6.6.1, with our DFT code for the band gap and the permittivities, and pydefect 0.10.1 for the correction", "known_error": "This sort of defect wasn't checked systematically, but donors' levels deeper than 0.1 eV were 0.4 eV from measured ones on average, and anion vacancies' 0.2 eV."}, "notes": ["Charges from +2 to −2 were calculated, in a supercell of 72 atoms whose images lie 10.1 Å apart. There, at one mean-value k-point, away from Γ, VASP relaxed 15 defect structures with PBEsol, and then, with r²SCAN, the best at each charge that the defect held. A relaxation stops, often at its first step in the second functional, once it is predicted to gain under 4 meV more in the first or 8 meV in the second, and that gain is counted. One that runs out of steps may have up to 50 meV left. The size correction (after Kumagai and Oba) uses a static permittivity of 8.1 to 10.4 by axis.", "An electron that might trap itself beside it wasn't sought. This Ba has no valence electron left to give once the defect's charge is 0, so at +2 the further holes are on the host's atoms, some of which may have formed a new bond. Only the nearest neighbours are listed, so longer bonds may be left out.", "The remaining notes are on the crystal's structure and ground state.", "The gap in r²SCAN is typically 20 to 30% too narrow, by our tests."], "caution": "Some of these results are doubtful; see the notes after them.", "structure": {"cell": {"a": 12.96, "b": 7.838, "c": 6.625}, "sites": [["Ba", "4c", 0, 0.2335, 0.25], ["Zn", "8e", 0.2747, 0, 0], ["Si", "8g", 0.1187, 0.7962, 0.25], ["O", "4c", 0, 0.881, 0.25], ["O", "8g", 0.1929, 0.9663, 0.25], ["O", "16h", 0.1317, 0.3104, 0.5445]], "relaxed_in": "r²SCAN", "starting_structure": "a calculated one from the Materials Project"}, "values": {"host_band_gap_eV": 7.65, "stable_charges": [2, 1, 0], "transition_levels": [{"charges": "+2/+1", "above_valence_band_eV": 0.61, "below_conduction_band_eV": 7.04}, {"charges": "+1/0", "above_valence_band_eV": 1.61, "below_conduction_band_eV": 6.04}]}, "ground_state": {"method": "r²SCAN", "program": "our DFT code", "energy_above_hull_meV_per_atom": 0, "magnetic_order": "none"}, "notes_on_the_results": {"notes": ["VASP then ran DD-RSH-CAM on three of the defect's structures and on the perfect cell, with the atoms held. Those are the states that were stable in r²SCAN or might become so, and the hybrid hasn't tested any other charge. The valence-band top is the perfect cell's highest level, moved by r²SCAN's step from its k-point to the true top, and the gap of 7.7 eV is DD-RSH-CAM's by our DFT code. DD-RSH-CAM's share of exact exchange falls from 100% at short range to 35% at long range, which is the inverse of the crystal's electronic permittivity, and is half way between at 0.3 Å.", "As the Fermi level rises through the gap, the defect's charge goes from +2 to +1, then 0. (+2/+1) lies 0.61 eV above the valence-band top and 7.04 eV below the conduction-band bottom. (+1/0) lies 1.61 eV above the valence-band top and 6.04 eV below the conduction-band bottom. No negative state was found to be stable in the gap.", "Counting from the valence-band top, the study from r²SCAN's energies, in HSE06's gap of 5.3 eV, has (+1/0) at 0.70 eV. That puts (+1/0) 4.57 eV below HSE06's conduction-band bottom. That study's energy at a charge of +1 isn't plain r²SCAN's, whose self-interaction tends to spread a carrier. The trapped hole's energy is taken from its orbital, as calculated in the same structure without that carrier.", "At a charge of 0, it has 6 O at 2.48 to 2.90 Å, where Zn had 6 O at 1.94 to 3.07 Å. At a charge of +1, with one unpaired electron and 68% of the atoms' spin on one O, it has 5 O at 2.45 to 2.93 Å, where Zn had 5 O at 1.94 to 3.07 Å, and 2 O atoms have moved 0.6 to 0.7 Å away from the defect's site. At a charge of +2, it has 6 O at 2.49 to 2.93 Å, where Zn had 5 O at 1.94 to 3.07 Å, and lies 0.3 Å off the site, and one O atom has moved 1.6 Å off its site.", "At a charge of +1, DD-RSH-CAM leaves a force of 1.7 eV/Å, net of any in the perfect cell, on an atom, so that state might gain up to some tenths of an eV by relaxing. With self-interaction taken out, the study in r²SCAN traps a hole 0.70 eV from the valence-band top, at a charge of +1. Methods can differ by half an eV or more on such a carrier, even on one structure.", "In the study in r²SCAN, the last hole at a charge of +2 is bound hardly more deeply, if at all, than one that traps itself in the perfect crystal, which gains 0.54 eV with its self-interaction avoided. So it may belong or pass to the host, and that charge may not be stable. In our tests on nine oxides of Zn, Cd or main-group metals, DD-RSH-CAM's gap was always wider than the measured one, by 0.7 eV on average. So this gap may be too wide, and levels may lie nearer one edge or both than is given.", "The remaining notes are on the crystal's structure and ground state.", "The crystal's relaxation began in space group Cmc2_1 with 24 atoms in the primitive cell, and ended within 0.03 Å of the higher symmetry of space group Cmcm."]}, "run_times": {"this_property": ["Our DFT code, r²SCAN DFPT permittivity and Born charges with their ground state (24 atoms, 36 k-points, further k-points of its own for the field's response): 21 s on 16 vCPUs (AMD EPYC).", "Our DFT code, RPA@r²SCAN dielectric matrix at one q-point with its ground state (24 atoms, 2 k-points, 1,404 empty bands, 150 eV screening cutoff): 59 s on 16 vCPUs (AMD EPYC).", "Our DFT code, DD-RSH-CAM single point (24 atoms, 3×3×3 k-mesh): 50 s on 16 vCPUs (AMD EPYC).", "Our DFT code, DD-RSH-CAM's screened stand-in single point with band energies (24 atoms, 3×3×3 k-mesh, bands at 1 k-point): 74 s on 16 vCPUs (AMD EPYC).", "Our DFT code, r²SCAN single point (24 atoms, 36 k-points): 12 s on 4 vCPUs (AMD EPYC).", "Our DFT code, HSE06 single point with band energies (24 atoms, 3×3×3 k-mesh, bands at 1 k-point): 62 s on 16 vCPUs (AMD EPYC).", "Our DFT code, r²SCAN single point with band energies (24 atoms, 64 k-points, bands at 4 k-points): 19 s on 4 vCPUs (AMD EPYC).", "Our DFT code, r²SCAN DFPT Γ-point phonons, permittivity and Born charges with their ground state (24 atoms, 36 k-points, further k-points of its own for the field's response): 44 s on 16 vCPUs (AMD EPYC).", "pydefect, finite-size charge corrections, 22 runs: 2 to 6 s each on 4 vCPUs, summing to 66 s.", "Its runs, timed or not, include those on the perfect crystal, and the semilocal search for the defect's structures."]}}